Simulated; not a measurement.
{"formula": "GaHfMoO6", "space_group": "P4_2nm", "property": "magnetic ground state among collinear orders", "method": {"name": "r²SCAN+U (U = 2.7 eV on Mo)", "program": "dft", "known_error": "On oxides and halides with a U in our tests, it told rightly whether a magnet has a net moment or is an antiferromagnet in 158 of 184, missed measured ordered moments by 0.3 μB on average, and gave an order to 10 of 11 that really have none. Its competing phases and elements may have used one too. Put on one zero, their energies agreed within 0.13 meV per atom in nine of ten, but about one magnetic run in fifty ended in another state."}, "notes": ["The moments are spins alone, and a site's is that within a sphere whose radius is about 0.4 of its atom's shortest bond. That holds only a third to three quarters of a 4d or 5d ion's spin.", "The values with spin–orbit coupling rest on a further run, with no atom moved and the spins started along c. All the others leave it out.", "The gap in r²SCAN+U may be too narrow, but a U on Mo or W can also open a gap in a crystal that is really a metal.", "A U can give moments to a compound with one d electron that really has none, as it does the metal SrVO₃, and VO₂, whose ions really pair."], "caution": "Some of these results are doubtful; see the notes after them.", "values": {"magnetic_order": "antiferromagnetic", "kind_of_order_is_decided_in_this_method": true, "net_moment_μB_per_formula_unit": 0.0, "site_moments_μB": {"Mo": [0.55, -0.55]}, "with_spin_orbit": {"sizes_of_spin_moments_μB": {"Mo": 0.55}}, "without_it_on_the_same_k_points": {"sizes_of_spin_moments_μB": {"Mo": 0.55}}, "list_of_orders": [{"order": "the ground state's order (spins opposed in none of the Mo–Mo pairs at 4.65 Å and all at 5.71 Å)", "energy_meV_per_magnetic_atom": -6.6}, {"order": "spins opposed in all of the Mo–Mo pairs at 4.65 Å and half at 5.71 Å", "energy_meV_per_magnetic_atom": -6.5}, {"order": "spins opposed in half of the Mo–Mo pairs at 4.65 Å and half at 5.71 Å", "energy_meV_per_magnetic_atom": -4.0}, {"order": "spins opposed in none of the Mo–Mo pairs at 4.65 Å and half at 5.71 Å", "energy_meV_per_magnetic_atom": -3.4}, {"order": "parallel spins", "energy_meV_per_magnetic_atom": 0}]}, "structure": {"cell": {"a": 4.652, "c": 9.336}, "sites": [["Ga", "2a", 0, 0, 0], ["Hf", "2a", 0, 0, 0.3377], ["Mo", "2a", 0, 0, 0.6685], ["O", "4c", 0.188, 0.188, 0.8335], ["O", "4c", 0.2017, 0.2017, 0.5045], ["O", "4c", 0.2075, 0.2075, 0.1618]], "relaxed_in": "r²SCAN+U (U = 2.7 eV on Mo)", "starting_structure": "a calculated one from the Alexandria database"}, "ground_state": {"method": "r²SCAN+U", "program": "dft", "energy_above_hull_meV_per_atom": 49}, "notes_on_the_results": {"notes": ["By their coarse meshes of k-points, the list's energies can be several meV off.", "Spins are parallel out to 4.65 Å, and opposed in all of the Mo–Mo pairs at 5.71 Å and in none at 6.58 Å. The spins form alternating (001) layers, 4.7 Å apart.", "This is the lowest state found from eight collinear starts. The list's distances and energies, per Mo, are from rougher runs with fewer k-points, on the structure relaxed from parallel spins. With the full k-points, and relaxed only where that promised a gain, this state lies 6.6 meV per Mo below parallel spins. Relaxing this order promised next to no gain, so its structure is the one to which the parallel start relaxed. The list leaves out further states, from +0.2 up.", "The electrons with a U may settle in several states, and this is the lowest that a search found in this cell."]}}